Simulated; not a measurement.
{"formula": "PdInIrO6", "space_group": "P-31c", "property": "magnetic ground state among collinear orders", "method": {"name": "r²SCAN", "program": "dft", "known_error": "On oxides and halides that come out as metals without a U in our tests, it told rightly whether a magnet has a net moment or is an antiferromagnet in 25 of 44, and gave moments to 32 of 38 that have no magnetic order. Its competing phases and elements may have used any of our builds. Put on one zero, their energies agreed within 0.13 meV per atom in nine of ten, but about one magnetic run in fifty ended in another state."}, "notes": ["The moments are spins alone, and a site's is that within a sphere whose radius is about 0.4 of its atom's shortest bond. That holds only a third to three quarters of a 4d or 5d ion's spin.", "The values with spin–orbit coupling rest on a further run, with no atom moved and the spins started along c. All the others leave it out.", "Without a U, r²SCAN can turn an insulating oxide or halide with moments into a metal.", "The magnetic orders were compared without spin–orbit coupling, which is strong on Ir, and can change which is lowest.", "r²SCAN can give a metal moments that are too large, or that the real one lacks, and can choose the wrong order."], "caution": "Some of these results are doubtful; see the notes after them.", "values": {"magnetic_order": "antiferromagnetic", "kind_of_order_is_decided_in_this_method": false, "net_moment_μB_per_formula_unit": 0.0, "site_moments_μB": {"Ir": [0.76, -0.76], "O": [0.12, -0.12]}, "with_spin_orbit": {"sizes_of_spin_moments_μB": {"Ir": 0.66}}, "without_it_on_the_same_k_points": {"sizes_of_spin_moments_μB": {"Ir": 0.76}}, "list_of_orders": [{"order": "the ground state's order (spins opposed in none of the Ir–Ir pairs at 5.16 Å and all at 5.41 Å)", "energy_meV_per_magnetic_atom": -2.6}, {"order": "spins opposed in none of the Ir–Ir pairs at 5.16 Å and half at 5.41 Å", "energy_meV_per_magnetic_atom": -0.2}, {"order": "parallel spins", "energy_meV_per_magnetic_atom": 0}, {"order": "spins opposed in 2/3 of the Ir–Ir pairs at 5.16 Å and 2/3 at 5.41 Å", "energy_meV_per_magnetic_atom": 54}]}, "structure": {"cell": {"a": 5.157, "c": 9.037}, "sites": [["Pd", "2c", "1/3", "2/3", 0.25], ["In", "2b", 0, 0, 0], ["Ir", "2d", "2/3", "1/3", 0.25], ["O", "12i", 0.0063, 0.3576, 0.6327]], "relaxed_in": "r²SCAN", "starting_structure": "a calculated one from the Alexandria database"}, "ground_state": {"method": "r²SCAN", "program": "dft", "energy_above_hull_meV_per_atom": 106}, "notes_on_the_results": {"notes": ["By their coarse meshes of k-points, the list's energies can be several meV off.", "The magnetic order is undecided, since the lowest states are too close to rank with confidence. One of them has a net moment of 2.0 μB per formula unit, and the values are for another. Spins are parallel out to 5.16 Å, and opposed in all of the Ir–Ir pairs at 5.41 Å and in all at 7.48 Å. The spins form alternating (001) layers, 4.5 Å apart.", "This is the lowest state found from 15 collinear starts. The list's distances and energies, per Ir, are from rougher runs with fewer k-points, on the structure relaxed from parallel spins. With the full k-points, and relaxed only where that promised a gain, this state lies 2.6 meV per Ir below parallel spins. Relaxing this order promised next to no gain, so its structure is the one to which the parallel start relaxed. The list leaves out further states, from +59 up.", "The Ir ions lie on a symmetry axis and, by a rough count from the net moment, may have their d level partly filled. Uniform strains that split it led to no clearly lower state, but no run started from a Jahn–Teller distortion that alternates from ion to ion. So r²SCAN could have missed a gap that needs such a distortion, or an order of the orbitals or charges.", "Spin–orbit coupling takes the ground state's density of states at the Fermi level from 0.26 to 0.00 per eV per atom."]}}